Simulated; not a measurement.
{"formula": "BaIn(BO3)F2", "space_group": "P6_3/m", "property": "vacancy", "of": {"defect": "B vacancy", "charge": 0}, "method": {"name": "r²SCAN supercell, relaxed in a fixed cell", "program": "dft", "known_error": "In 25 pure metals the vacancy's energy was 0.3 eV from the measured one on average and up to 1.1 eV off, and five vacancies other than O's in compounds with a gap were 0.2 to 1.1 eV too low; no alloy or metallic compound was checked, and of magnetic compounds only two oxides, whose O vacancies were 0.3 and 0.9 eV too high."}, "notes": ["It is in a supercell of 64 atoms that repeats every 10.0 Å.", "In the compound the chemical potential of B is at most its element's, and wherever it is lower, the vacancy costs less by as much.", "Only the neutral defect was calculated, though in a crystal with a gap a charged one may cost less.", "The remaining notes are on the crystal's structure and ground state.", "The gap in r²SCAN is typically 20 to 30% too narrow, by our tests."], "values": {"formation_energy_with_its_atom_put_in_its_element_eV": 9.78, "the_same_with_no_atom_moved_eV": 11.09, "element_as": "α-rhombohedral B (space group R-3m)", "change_of_net_moment_muB": 1.0}, "structure": {"cell": {"a": 5.022, "c": 9.76}, "sites": [["Ba", "2b", 0, 0, 0], ["In", "2c", "1/3", "2/3", 0.25], ["B", "2d", "2/3", "1/3", 0.25], ["O", "6h", 0.3673, 0.0962, 0.25], ["F", "4f", "1/3", "2/3", 0.0336]], "relaxed_in": "r²SCAN", "starting_structure": "a calculated one from the Open Quantum Materials Database"}, "ground_state": {"method": "r²SCAN", "program": "dft", "energy_above_hull_meV_per_atom": 66, "magnetic_order": "none"}, "notes_on_the_results": {"notes": ["Relaxing moves the nearest atoms: 3 O by between 0.71 Å inwards and 0.21 Å outwards. The distances that shorten by 0.4 Å or more, to under 3.6 Å, are 1 O–O from 2.38 to 1.47 Å, 1 In–O from 2.95 to 2.38 Å and 1 In–O from 4.22 to 3.05 Å.", "The crystal's gap in r²SCAN is 4.42 eV, and the vacancy leaves 2.0 electrons in it, about 0.7 eV above the valence band, and 2.0 electrons in it, about 1.3 eV above the valence band, and 1.0 empty states in it, about 2.4 eV above the valence band. Further filled levels lie up to about 0.2 eV above the valence band.", "A learned potential (PET-OMat) gave DFT its first guess. It also pushed the atoms around this vacancy to look for other minima, and the lowest that it reached in that way led DFT to the form that counts. Such a search can miss a still lower one. Two further starting structures for DFT had a new bond between two of the vacancy's anions, or one anion moved into the empty site. Those gave no clearly lower form. Also relaxed: the same site from a starting structure with an anion in the empty site, 0.04 eV higher (its largest move is O's 0.90 Å, its shortest new contact is O–O at 1.47 Å and its highest filled level lies about 1.3 eV above the valence band); the same site from its first guess, 0.58 eV higher (its largest move is O's 0.39 Å and its shortest new contact is In–O at 2.34 Å)."]}, "run_times": {"this_property": ["The learned potential PET-OMat, relaxations of a supercell with a vacancy (63 atoms, 1 defect position): 92 s on 16 vCPUs (AMD EPYC).", "r²SCAN relaxation in a fixed cell, 13 runs (8 k-points): from 29 s (63 atoms, spin-polarised, 7 steps) to 1.9 min (63 atoms, spin-polarised, 6 steps) on 16 vCPUs, summing to 12 min.", "r²SCAN single point, 13 runs (63 atoms, spin-polarised): from 13 s to 73 s (both of those: 8 k-points) on 16 vCPUs, summing to 7.1 min.", "r²SCAN single point, 2 runs (16 atoms): 13 s (32 k-points) and 17 s (64 k-points) on 4 vCPUs (Intel Xeon).", "Together these used 5.6 vCPU-hours.", "Its runs, timed or not, include those on the perfect crystal, but not any shared ones behind its element's energy."]}}